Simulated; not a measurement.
{"material": "amorphous Si₆₉Ca₃₁ oxynitride with 10% N", "family": "silicate glasses and oxynitrides", "design": {"base": "Si", "second": "Ca", "second_percent": 31, "third": null, "third_percent": 0, "fourth": null, "fourth_percent": 0, "nitrogen": 10}, "nominal_atomic_percent": {"Ca": 11.88, "N": 6.17, "O": 55.51, "Si": 26.44}, "method": "One cell of this glass, which learned potentials quenched from the melt and DFT then relaxed. One cell's values scatter about the glass's. Springs kept the hot anions from pairing. So fast a quench leaves more disorder than a real glass has, and the composition may really crystallise or unmix. VASP then calculated the cells in r²SCAN+rVV10 at one k-point, without spin. A cell counts as relaxed if no force is over 0.15 eV/Å. A learned potential proposes how the ions follow a strain or a field, and directions in which it slides are pinned. That can leave one cell's modulus a fifth too high. The moduli are Voigt's averages, an upper bound. Neighbours are counted within 1.32 times the cation's usual distance to its three nearest anions, and their means are over the cations. The mean bond length averages each kind of bond's median. The formation energy is from the elements' crystals and molecules, whose runs had their own cutoff and k-meshes, with no correction. The electrons' responses are plain r²SCAN's. The spectrum is of independent electrons on a finer mesh, with the empty bands raised by HSE06's shift. Tauc's line is fitted where α is 30,000 to 200,000 per cm, and no gap is given where it ends well below the cells' lowest transitions. The index is at 633 nm, from ε∞ in a finite field, with that spectrum's dispersion.", "check_against_measurements": {"summary": "Against measurements on dense films and bulk glasses of oxides and oxynitrides, this method's mean error, and its root-mean-square error in a change, were: density 1% low and 5% (45 cases); Young's modulus 18% low and 21% (29 cases); index 1% high and 3% (34 cases); dielectric constant κ 3% low and 37% (76 cases); Tauc gap 13% low and 23% (31 cases, and 1 with no value). Over amorphous materials of all sorts, they were 1% high and 2% for 50 bond lengths, and 1% high and 13% for 53 coordination numbers. No formation energy or thermal conductivity was compared.", "properties": {"density": {"bar": "met", "least_change_taken_as_resolved": "12%"}, "Young's modulus": {"bar": "missed, with an error in a change of 21% (23% among films), against a bar of 11% and 64% for predicting no change", "least_change_taken_as_resolved": "26%"}, "refractive index": {"bar": "missed, with an error in a change of 4.1% among films, against a bar of 3.5% and 19% for predicting no change", "least_change_taken_as_resolved": "7%"}, "dielectric constant κ": {"bar": "missed, with an error in a change of 37% (45% among films), against a bar of 15% and 90% for predicting no change", "least_change_taken_as_resolved": "45%"}, "Tauc gap": {"bar": "missed, with an error in a change of 23%, against a bar of 9% and 39% for predicting no change", "least_change_taken_as_resolved": "26%"}, "mean bond length": {"bar": "missed, with an error in a change of 2.7% among films, against a bar of 2% and 22% for predicting no change", "least_change_taken_as_resolved": "4%"}, "mean coordination number": {"bar": "missed, with an error in a change of 13% (15% among films), against a bar of 10% and 69% for predicting no change", "least_change_taken_as_resolved": "17%"}}}, "atoms_in_the_cell": {"Ca": 12, "N": 6, "O": 55, "Si": 26}, "density_g_per_cm3": 2.787, "youngs_modulus_gpa": 89.796, "mean_coordination": 4.684, "mean_bond_length_angstrom": 1.948, "formation_energy_ev_per_atom": -2.915, "static_dielectric_constant": 8.06, "refractive_index": 1.649, "tauc_gap_ev": 6.217, "bulk_modulus_gpa": 61.856, "shear_modulus_gpa": 35.688, "electronic_dielectric_constant": 2.674, "hse06_gap_between_levels_at_gamma_ev": 5.306, "failures": [], "structure_from_the_learned_potential": {"cubic_cell_side_angstrom": 10.937, "positions_angstrom": {"Ca": [[1.207, 4.388, 9.102], [0.382, 1.222, 10.74], [9.367, 6.798, 7.721], [5.734, 8.511, 6.19], [4.332, 5.789, 9.773], [5.81, 0.702, 5.018], [0.683, 7.63, 4.586], [0.466, 10.763, 3.688], [4.238, 9.028, 3.119], [4.238, 2.486, 8.035], [4.164, 10.146, 9.814], [8.563, 2.701, 7.794]], "N": [[8.247, 8.015, 5.795], [2.182, 6.059, 5.469], [6.283, 5.012, 5.49], [9.761, 6.849, 9.936], [1.888, 10.264, 7.152], [3.141, 3.69, 3.826]], "O": [[0.694, 4.012, 4.88], [8.218, 7.45, 1.145], [6.919, 0.28, 0.713], [1.442, 1.663, 4.725], [3.618, 10.179, 1.17], [7.475, 2.684, 10.582], [5.015, 8.107, 9.687], [3.408, 3.725, 9.888], [9.826, 5.984, 5.081], [7.756, 1.134, 3.083], [1.588, 5.776, 2.923], [5.44, 4.35, 8.094], [2.738, 1.624, 0.416], [1.062, 6.379, 0.296], [9.332, 2.623, 1.57], [10.093, 1.817, 3.933], [5.59, 10.414, 7.778], [2.637, 5.995, 8.268], [9.968, 9.142, 7.624], [8.082, 3.598, 3.819], [3.306, 1.059, 3.1], [9.699, 3.332, 5.899], [0.962, 8.534, 9.543], [1.904, 2.051, 8.323], [10.668, 8.511, 1.002], [5.664, 2.841, 3.826], [1.866, 4.003, 0.978], [7.519, 6.434, 3.637], [8.724, 9.899, 2.074], [8.027, 4.903, 7.599], [7.445, 8.874, 8.767], [5.334, 5.235, 2.952], [6.197, 10.092, 3.114], [5.165, 7.402, 4.389], [7.045, 6.49, 10.028], [5.229, 1.288, 9.865], [10.901, 1.42, 6.649], [4.302, 10.047, 5.333], [8.565, 4.888, 0.503], [6.176, 6.818, 7.671], [3.401, 8.121, 6.705], [7.967, 10.513, 6.696], [7.671, 0.635, 9.098], [0.941, 7.779, 7.075], [1.146, 0.219, 1.67], [3.547, 6.063, 0.991], [9.666, 7.767, 3.317], [3.891, 1.822, 5.715], [2.093, 9.28, 4.494], [7.006, 2.397, 6.046], [4.471, 3.269, 1.447], [0.334, 10.904, 8.857], [10.16, 9.814, 5.104], [10.907, 5.109, 7.366], [10.031, 3.038, 10.001]], "Si": [[6.481, 5.192, 7.24], [2.736, 0.485, 1.634], [2.895, 9.517, 5.916], [2.081, 5.628, 1.327], [3.0, 2.05, 4.424], [9.127, 9.402, 6.214], [7.323, 10.749, 2.223], [10.479, 4.751, 5.902], [0.001, 2.337, 5.258], [2.076, 4.937, 4.297], [0.145, 7.589, 10.612], [0.652, 9.228, 8.045], [8.689, 7.089, 4.496], [8.801, 2.356, 3.09], [1.125, 0.813, 7.672], [6.807, 3.482, 4.889], [2.341, 6.835, 6.945], [7.137, 10.372, 8.116], [4.637, 3.797, 2.967], [9.29, 8.404, 1.852], [6.73, 1.252, 10.36], [8.881, 3.355, 0.156], [8.46, 6.399, 10.85], [6.005, 6.089, 4.156], [6.406, 7.657, 9.097], [3.205, 3.193, 0.426]]}}, "structure_relaxed_by_dft": {"cubic_cell_side_angstrom": 10.903, "positions_angstrom": {"Ca": [[1.212, 4.382, 9.087], [0.328, 1.212, 10.736], [9.347, 6.781, 7.688], [5.727, 8.49, 6.155], [4.348, 5.758, 9.751], [5.818, 0.688, 5.016], [0.687, 7.603, 4.582], [0.463, 10.724, 3.678], [4.218, 8.985, 3.095], [4.226, 2.468, 7.995], [4.073, 10.108, 9.751], [8.55, 2.692, 7.774]], "N": [[8.215, 8.005, 5.783], [2.182, 6.03, 5.467], [6.251, 4.99, 5.469], [9.728, 6.844, 9.9], [1.895, 10.239, 7.135], [3.139, 3.664, 3.813]], "O": [[0.697, 3.994, 4.862], [8.183, 7.461, 1.138], [6.895, 0.26, 0.712], [1.444, 1.645, 4.728], [3.596, 10.117, 1.15], [7.408, 2.689, 10.585], [4.972, 8.096, 9.63], [3.398, 3.712, 9.849], [9.802, 5.981, 5.084], [7.716, 1.138, 3.079], [1.58, 5.753, 2.917], [5.431, 4.326, 8.077], [2.711, 1.594, 0.393], [1.059, 6.338, 0.286], [9.309, 2.611, 1.557], [10.066, 1.804, 3.915], [5.55, 10.418, 7.73], [2.641, 5.988, 8.267], [9.937, 9.132, 7.622], [8.068, 3.6, 3.807], [3.297, 1.038, 3.081], [9.67, 3.327, 5.885], [0.995, 8.506, 9.518], [1.901, 2.077, 8.265], [10.66, 8.484, 1.002], [5.657, 2.813, 3.815], [1.864, 3.97, 0.986], [7.501, 6.421, 3.622], [8.727, 9.895, 2.072], [8.014, 4.897, 7.56], [7.407, 8.867, 8.717], [5.336, 5.202, 2.927], [6.19, 10.031, 3.117], [5.137, 7.373, 4.375], [7.012, 6.487, 9.988], [5.176, 1.276, 9.848], [10.845, 1.402, 6.636], [4.303, 10.012, 5.299], [8.522, 4.89, 0.517], [6.145, 6.797, 7.632], [3.399, 8.103, 6.694], [7.947, 10.513, 6.669], [7.631, 0.656, 9.077], [0.936, 7.758, 7.055], [1.128, 0.203, 1.664], [3.545, 6.041, 0.995], [9.651, 7.747, 3.306], [3.892, 1.797, 5.703], [2.089, 9.25, 4.477], [6.996, 2.392, 6.045], [4.465, 3.223, 1.434], [0.354, 10.878, 8.848], [10.149, 9.769, 5.1], [10.888, 5.091, 7.36], [9.963, 3.031, 9.951]], "Si": [[6.461, 5.173, 7.209], [2.72, 0.462, 1.617], [2.896, 9.498, 5.897], [2.074, 5.6, 1.324], [3.0, 2.024, 4.411], [9.1, 9.386, 6.209], [7.303, 10.711, 2.223], [10.46, 4.741, 5.892], [0.0, 2.324, 5.246], [2.08, 4.914, 4.288], [0.158, 7.563, 10.573], [0.66, 9.212, 8.03], [8.666, 7.08, 4.483], [8.775, 2.35, 3.077], [1.127, 0.819, 7.646], [6.794, 3.467, 4.877], [2.34, 6.818, 6.938], [7.099, 10.371, 8.079], [4.634, 3.767, 2.95], [9.277, 8.393, 1.845], [6.678, 1.251, 10.342], [8.828, 3.357, 0.157], [8.426, 6.398, 10.816], [5.988, 6.067, 4.133], [6.37, 7.649, 9.052], [3.198, 3.156, 0.413]]}}, "run_times": ["melt and quench on the learned potential PET-MAD-S 1.6 (with VASP's single points, to correct its pressure), 6 runs (97 to 99 atoms): 5,575 to 8,049 s each on 4 vCPUs (AMD EPYC).", "r²SCAN+rVV10 relaxation in VASP, 6 runs (97 to 99 atoms): 322 to 678 s each on 16 vCPUs (AMD EPYC, Intel Xeon).", "r²SCAN response to a field in VASP, 4 runs (97 to 99 atoms): 1,459 to 1,830 s each on 16 vCPUs (AMD EPYC).", "r²SCAN+rVV10 force constants in VASP, 4 runs (97 to 99 atoms): 632 to 898 s each on 16 vCPUs (AMD EPYC).", "r²SCAN+rVV10 elastic constants in VASP, 6 runs (97 to 99 atoms): 748 to 2,050 s each on 16 vCPUs (AMD EPYC, Intel Xeon).", "HSE06 levels in VASP, 4 runs (97 to 99 atoms): 143 to 193 s each on 16 vCPUs (AMD EPYC).", "r²SCAN optical spectrum in VASP, 4 runs (97 to 99 atoms): 381 to 610 s each on 16 vCPUs (AMD EPYC, Intel Xeon).", "r²SCAN response to a field in VASP (again, by damped steps, as the Born charges had missed their sum rule) (99 atoms): 2,820 s on 16 vCPUs (AMD EPYC)."]}